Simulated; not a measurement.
{"formula": "Sc6Ru7Al16", "space_group": "Fm-3m", "property": "surface energy and work function", "of": {"face": "(1 1 0)", "terminations": ["2 Al, with 2 Sc at 0.36 Å beneath it as cut", "Sc2Ru3Al8, with 2 Al at 1.48 Å beneath it as cut"]}, "method": {"name": "r²SCAN on a slab", "program": "dft", "known_error": "In our r²SCAN tests, work functions were 0.2 eV too low on average and up to 0.7 (37 faces of 16 crystals), and five elements' mean surface energies within 21% of measurement; compounds' are untested."}, "notes": ["The surface stress is rough: in our test on one face of a metal, it went from 0.8 to 1.9 N/m with the mesh and the thickness.", "The cut breaks 16.8 Al–Al (2.75 to 2.97 Å), 13.1 Ru–Al (2.51 to 2.70 Å), 11.2 Sc–Al (2.93 to 2.95 Å), 7.5 Sc–Ru (3.12 Å) and 5.6 Sc–Sc (3.67 Å) bonds per nm², for the two new faces together.", "The slab's two sides differ, so its energy and stress are their means, and any pair of numbers is in the order of the terminations.", "The slab is bare and stoichiometric. A learned potential (PET-OMat) chose its cut and starting positions, from which r²SCAN relaxed it, with its middle held. A reconstruction may have been missed, and no other thickness was tried."], "structure": {"cell": {"a": 12.315}, "sites": [["Sc", "24e", 0.289, 0, 0], ["Ru", "4a", 0, 0, 0], ["Ru", "24d", 0, 0.25, 0.25], ["Al", "32f", 0.1205, 0.1205, 0.1205], ["Al", "32f", 0.3351, 0.3351, 0.3351]], "relaxed_in": "r²SCAN", "starting_structure": "a calculated one from the Materials Project", "slab": {"atoms": 87, "thickness_A": 13.1, "surface_cell": {"a": 8.71, "b": 12.31, "gamma": 90.0}}}, "values": {"mean_surface_energy_J_per_m2": 1.8, "work_function_eV": [4.11, 4.38], "mean_tensile_surface_stress_averaged_over_directions_N_per_m": 1.4, "outer_atoms_move_out_from_slab_middle_A": [{"Al": 0.08}, {"Ru": {"least": -0.29, "greatest": -0.09}, "Al": 0.01, "Sc": -0.16}]}, "ground_state": {"method": "r²SCAN", "program": "dft", "energy_above_hull_meV_per_atom": 11, "magnetic_order": "none"}, "notes_on_the_results": {"notes": ["Another cut of this face gives 1.88 J/m², as the mean of its two sides."]}, "run_times": {"this_property": ["The learned potential PET-OMat, first guess at the structure, which DFT may not use (29 atoms): 8 s on 4 vCPUs (AMD EPYC).", "The learned potential PET-OMat, screening and relaxations of candidate slabs, 4 runs: from 73 s (at most 112 atoms, 1 face) to 3.3 min (at most 200 atoms, 4 faces) on 16 vCPUs (AMD EPYC), summing to 8.5 min.", "r²SCAN relaxation in a fixed cell, 4 runs (cell with vacuum): from 41 s (58 atoms, 25 k-points, 6 steps) to 89 s (87 atoms, 15 k-points, 6 steps) on 16 vCPUs (AMD EPYC), summing to 3.9 min.", "r²SCAN single point, 4 runs (cell with vacuum): from 34 s (58 atoms, 49 k-points) to 98 s (87 atoms, 35 k-points) on 16 vCPUs (AMD EPYC), summing to 3.7 min.", "r²SCAN single point, 3 runs (29 atoms): from 1.9 min (539 k-points) to 3.6 min (525 k-points) on 4 vCPUs, summing to 8.3 min.", "r²SCAN relaxation in a fixed cell, 2 runs (cell with vacuum, 5 steps): 48 s (58 atoms, 25 k-points) and 2.3 min (87 atoms, 15 k-points) on 16 vCPUs (AMD EPYC).", "r²SCAN single point, 2 runs (cell with vacuum): 42 s (58 atoms, 49 k-points) and 3.0 min (87 atoms, 35 k-points) on 16 vCPUs (AMD EPYC).", "Together these used 6.7 vCPU-hours.", "These runs were for 6 cuts of its faces together."]}}